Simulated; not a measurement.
{"material": "amorphous Sc₀.₇La₀.₃O₁.₅ on monolayer WS₂", "family": "amorphous insulators on monolayer channels", "design": {"channel": "WS2", "host": "Sc", "guest": "La", "share": 0.3, "nitrogen": 0}, "what": "one periodic stack of amorphous Sc₀.₇La₀.₃O₁.₅ and monolayer WS₂, with two interfaces", "formula": "La13Sc31W12H8O70S24", "method": "A stack is periodic, with one perfect trigonal prismatic sheet of 12 formula units between the two faces of a film of the insulator. The film was melted and quenched alone by the learned potential PET-MAD, with every mass set to 25 u, and four hydrogens on each face, which extra anions balance (two H₂O in an oxide). Restraints kept it within 21 Å, the anions apart, and each hydrogen on an anion near its face. That potential, with D3's dispersion, laid the sheet on the film and set the stack's height. Then r²SCAN+rVV10 relaxed its atoms for up to about eight steps at Γ, and r²SCAN at one other k-point lined up the sheet and the film's middle by the potentials at their atoms. The insulator's edges are medians over 6 cells of the glass alone, which PET-MAD quenched and r²SCAN relaxed. They are from PBE0 with 1/ε∞ of exact exchange, in one snapshot of PET-MAD's zero-point and 300 K vibrations. The sheet is cut from the 2H crystal, as r²SCAN+rVV10 relaxes that. Its edges are the free sheet's in HSE06, each moved as spin–orbit coupling moves r²SCAN's. The code is our DFT code, but for the crystal, the spin–orbit shifts and the glass's ε∞, which are VASP's.", "check_against_measurements": {"summary": "This method failed its check, against 20 barriers for holes by photoemission on MoS₂ and WS₂ of one or more layers. A change of insulator was 1.31 eV off (root mean square), where 0.5 was allowed and predicting no change gives 1.28. The values were 1.0 eV off, and the worst, one each of TiO₂ and ZnO, 2.5 eV. Three changes of channel on silica were 0.95 eV off, against 0.57. Six conduction edges by internal photoemission were from 0.4 eV too low to 1.4 eV too high. These figures are from before hydrogen was tethered to the anions in the melt. The channel's gap, which the barrier for electrons subtracts, is unchecked, as are the density, the permittivity and the bonds.", "properties": {}}, "caveats": ["The barriers rest on the dipoles of the film's faces, which the potential and the assumed amount of hydrogen set, and the standard errors leave that out. The potential feels no long-range field, and nothing keeps a film unpolarised. So a stack's barriers are for the film's middle, between faces whose own can differ by 2 eV. An insulator that is grown on a sheet may meet it quite differently, and its screening of the sheet's gap isn't included.", "A stack has a gap if r²SCAN gives it over 0.3 eV at its one k-point. The others are averaged in, and the mean is unsound if they are the majority.", "By our own rule, a cell is partly crystallised if its cations' strongest Bragg peak is over half a perfect crystal's. Glassy ones have 0.15 to 0.4 of it, and some lie between.", "The hybrid's gaps of these glasses can miss those of real films by about 2 eV either way. Silica's is 9.9 eV against a measured 8.9 (Afanas'ev and Stesmans, 2000).", "The quick quench leaves defects in some films, such as molecules of water, or silicon with under four anions."], "this_stack": {"electron_barrier_ev": 3.232, "hole_barrier_ev": 0.417, "r2scan_gap_at_one_k_point_ev": 1.611}, "mean_of_all_stacks": {"electron_barrier_ev": 3.158, "hole_barrier_ev": 0.491, "percent_with_a_gap": 100.0}, "partly_crystallised": false, "strongest_bragg_peak_of_the_cations": 0.304, "closest_pair_across_without_hydrogen": {"atoms": "S–O", "angstrom": 2.79}, "hydrogens_on_no_anion": 0, "oxygens_with_two_or_more_hydrogens": 0, "quench_ps": 14.7, "structure_from_learned_potential": {"lattice_angstrom": [[10.97, 0.0, 0.0], [-5.485, 9.5, 0.0], [0.0, 0.0, 22.778]], "sites_fractional": [["W", 0.1626, 0.6927, 0.0604], ["S", 0.8308, 0.36, 0.992], ["S", 0.8288, 0.3594, 0.1291], ["W", 0.329, 0.0253, 0.0602], ["S", 0.9965, 0.6928, 0.9907], ["S", 0.9954, 0.693, 0.1286], ["W", 0.1632, 0.1938, 0.0603], ["S", 0.8291, 0.8595, 0.9909], ["S", 0.8297, 0.8608, 0.1274], ["W", 0.3291, 0.5248, 0.0603], ["S", 0.9949, 0.1942, 0.9924], ["S", 0.9961, 0.1925, 0.1285], ["W", 0.4957, 0.8586, 0.0605], ["S", 0.1626, 0.5261, 0.9918], ["S", 0.1631, 0.526, 0.1293], ["W", 0.4949, 0.3584, 0.0594], ["S", 0.1622, 0.0266, 0.9925], ["S", 0.1607, 0.0252, 0.1278], ["W", 0.6623, 0.6916, 0.0595], ["S", 0.3286, 0.3587, 0.9909], ["S", 0.329, 0.3582, 0.1286], ["W", 0.8285, 0.0261, 0.0597], ["S", 0.4957, 0.692, 0.9915], ["S", 0.4967, 0.6915, 0.1288], ["W", 0.6624, 0.193, 0.0601], ["S", 0.3296, 0.8588, 0.9919], ["S", 0.3299, 0.8599, 0.1293], ["W", 0.8298, 0.526, 0.0598], ["S", 0.4937, 0.1909, 0.9917], ["S", 0.4953, 0.1927, 0.1279], ["W", 0.9951, 0.8583, 0.0595], ["S", 0.663, 0.5249, 0.9906], ["S", 0.662, 0.5244, 0.1276], ["W", 0.9965, 0.3607, 0.0609], ["S", 0.6614, 0.0251, 0.9914], ["S", 0.6623, 0.0269, 0.1281], ["O", 0.2569, 0.9989, 0.676], ["O", 0.974, 0.8758, 0.3284], ["Sc", 0.0186, 0.7733, 0.8383], ["O", 0.9973, 0.0402, 0.4859], ["O", 0.6518, 0.7764, 0.4724], ["O", 0.0702, 0.5975, 0.8445], ["Sc", 0.8105, 0.321, 0.5307], ["O", 0.2841, 0.1927, 0.8303], ["O", 0.1324, 0.1666, 0.289], ["Sc", 0.6049, 0.5634, 0.6555], ["O", 0.6097, 0.2216, 0.2514], ["O", 0.2318, 0.3834, 0.7387], ["Sc", 0.1284, 0.4605, 0.5716], ["O", 0.732, 0.4833, 0.6595], ["O", 0.83, 0.0465, 0.6843], ["Sc", 0.0444, 0.8818, 0.6803], ["O", 0.4024, 0.1718, 0.3495], ["O", 0.6458, 0.1189, 0.3666], ["O", 0.8155, 0.7761, 0.7095], ["O", 0.0957, 0.8153, 0.7598], ["Sc", 0.6766, 0.4095, 0.8396], ["Sc", 0.2714, 0.8546, 0.4355], ["O", 0.584, 0.0797, 0.7006], ["O", 0.2643, 0.3767, 0.3894], ["La", 0.6892, 0.004, 0.4466], ["O", 0.672, 0.8599, 0.7956], ["Sc", 0.6691, 0.6755, 0.7937], ["O", 0.632, 0.1499, 0.5012], ["O", 0.3087, 0.066, 0.2506], ["La", 0.3799, 0.3513, 0.5312], ["La", 0.8455, 0.9706, 0.2826], ["O", 0.4229, 0.4413, 0.264], ["La", 0.5853, 0.2929, 0.4226], ["O", 0.0873, 0.294, 0.6271], ["Sc", 0.4886, 0.2972, 0.2803], ["Sc", 0.1475, 0.6314, 0.3332], ["O", 0.9926, 0.5224, 0.5453], ["La", 0.4448, 0.6178, 0.4109], ["Sc", 0.9484, 0.5788, 0.4585], ["La", 0.4568, 0.7489, 0.5524], ["Sc", 0.7177, 0.6402, 0.4897], ["O", 0.0224, 0.6989, 0.6486], ["O", 0.9537, 0.7463, 0.513], ["O", 0.4038, 0.1826, 0.485], ["Sc", 0.9411, 0.898, 0.4157], ["O", 0.2706, 0.6264, 0.6214], ["Sc", 0.8051, 0.6445, 0.3262], ["O", 0.7629, 0.9872, 0.5685], ["O", 0.4055, 0.9774, 0.7872], ["O", 0.6375, 0.7049, 0.3438], ["Sc", 0.5993, 0.2698, 0.68], ["O", 0.2396, 0.4159, 0.8549], ["Sc", 0.1126, 0.9533, 0.5241], ["O", 0.4042, 0.4305, 0.6313], ["O", 0.3381, 0.6204, 0.3114], ["O", 0.9381, 0.9025, 0.8345], ["O", 0.6609, 0.2317, 0.8766], ["Sc", 0.2846, 0.1984, 0.6573], ["O", 0.2677, 0.9031, 0.5223], ["O", 0.8403, 0.6706, 0.4143], ["La", 0.4943, 0.9971, 0.2899], ["O", 0.7484, 0.4674, 0.5122], ["O", 0.6623, 0.4316, 0.3299], ["O", 0.5538, 0.7314, 0.645], ["O", 0.9384, 0.1516, 0.8001], ["Sc", 0.2009, 0.0084, 0.3342], ["O", 0.1873, 0.9422, 0.8719], ["O", 0.8667, 0.374, 0.4307], ["O", 0.8197, 0.6073, 0.8161], ["O", 0.4178, 0.2495, 0.7287], ["O", 0.9721, 0.2722, 0.5217], ["O", 0.446, 0.838, 0.4469], ["Sc", 0.0263, 0.241, 0.7118], ["O", 0.9572, 0.5911, 0.3077], ["Sc", 0.8678, 0.9612, 0.7616], ["O", 0.1947, 0.1449, 0.5719], ["O", 0.7149, 0.6634, 0.5813], ["O", 0.4627, 0.222, 0.61], ["Sc", 0.533, 0.6662, 0.2702], ["O", 0.1448, 0.9506, 0.4238], ["Sc", 0.383, 0.3751, 0.7881], ["O", 0.5495, 0.4871, 0.842], ["Sc", 0.1681, 0.5059, 0.793], ["O", 0.5207, 0.5582, 0.7364], ["O", 0.2849, 0.5115, 0.5125], ["O", 0.9726, 0.9237, 0.6041], ["La", 0.0801, 0.1276, 0.8704], ["O", 0.6988, 0.332, 0.7656], ["O", 0.5355, 0.4868, 0.4569], ["La", 0.3493, 0.8557, 0.6896], ["O", 0.8813, 0.0436, 0.3818], ["Sc", 0.6916, 0.072, 0.6308], ["Sc", 0.274, 0.0438, 0.7751], ["O", 0.6047, 0.8738, 0.2579], ["Sc", 0.4478, 0.0818, 0.548], ["O", 0.1405, 0.648, 0.4211], ["O", 0.0903, 0.0801, 0.719], ["O", 0.0645, 0.4091, 0.3292], ["O", 0.4877, 0.9464, 0.5989], ["Sc", 0.3526, 0.5572, 0.6845], ["La", 0.9129, 0.5484, 0.7286], ["O", 0.3051, 0.6607, 0.7467], ["La", 0.0394, 0.2827, 0.4232], ["O", 0.7536, 0.268, 0.6158], ["Sc", 0.2389, 0.3942, 0.3058], ["O", 0.7438, 0.701, 0.2458], ["La", 0.6441, 0.0767, 0.7962], ["O", 0.2663, 0.8592, 0.34], ["Sc", 0.8834, 0.6137, 0.5847], ["La", 0.82, 0.3374, 0.3083], ["Sc", 0.9892, 0.1184, 0.5676], ["O", 0.8552, 0.1788, 0.2466], ["Sc", 0.7727, 0.8544, 0.6283], ["O", 0.0044, 0.4062, 0.7392], ["H", 0.7852, 0.1541, 0.2163], ["H", 0.1683, 0.1572, 0.2516], ["H", 0.2684, 0.0316, 0.2125], ["H", 0.768, 0.6763, 0.2089], ["H", 0.2735, 0.9529, 0.8872], ["H", 0.634, 0.1989, 0.9161], ["H", 0.0384, 0.5472, 0.8811], ["H", 0.2899, 0.4627, 0.8901]]}, "structure_after_r2scan": {"lattice_angstrom": [[10.97, 0.0, 0.0], [-5.485, 9.5, 0.0], [0.0, 0.0, 22.778]], "sites_fractional": [["W", 0.1328, 0.6934, 0.0608], ["S", 0.7995, 0.3605, 0.9918], ["S", 0.7994, 0.3602, 0.1299], ["W", 0.2988, 0.0256, 0.0607], ["S", 0.9661, 0.6927, 0.9913], ["S", 0.9653, 0.694, 0.1292], ["W", 0.1322, 0.1928, 0.0594], ["S", 0.7975, 0.8594, 0.9908], ["S", 0.7993, 0.8621, 0.1287], ["W", 0.2986, 0.5258, 0.0605], ["S", 0.9644, 0.1941, 0.991], ["S", 0.9674, 0.1935, 0.1283], ["W", 0.466, 0.8594, 0.0619], ["S", 0.1327, 0.5274, 0.9915], ["S", 0.1323, 0.5262, 0.1299], ["W", 0.4648, 0.3592, 0.06], ["S", 0.1329, 0.0248, 0.9914], ["S", 0.1302, 0.0262, 0.1287], ["W", 0.6324, 0.6928, 0.0605], ["S", 0.2997, 0.3606, 0.9909], ["S", 0.2973, 0.3578, 0.1289], ["W", 0.7986, 0.0269, 0.0599], ["S", 0.4656, 0.6936, 0.992], ["S", 0.4657, 0.6909, 0.1301], ["W", 0.6325, 0.1939, 0.0606], ["S", 0.3009, 0.8593, 0.9927], ["S", 0.2986, 0.8593, 0.1305], ["W", 0.799, 0.5263, 0.0606], ["S", 0.464, 0.1916, 0.9921], ["S", 0.4655, 0.1938, 0.1293], ["W", 0.9645, 0.8597, 0.0597], ["S", 0.6327, 0.5262, 0.9912], ["S", 0.6308, 0.5244, 0.129], ["W", 0.9661, 0.361, 0.0606], ["S", 0.6302, 0.0256, 0.9918], ["S", 0.6334, 0.0282, 0.1295], ["O", 0.2837, 0.0158, 0.6775], ["O", 0.9731, 0.8753, 0.3347], ["Sc", 0.0395, 0.7896, 0.8377], ["O", 0.0363, 0.0625, 0.4899], ["O", 0.7249, 0.8096, 0.4594], ["O", 0.0826, 0.5957, 0.8311], ["Sc", 0.8004, 0.3166, 0.5449], ["O", 0.2999, 0.1997, 0.8301], ["O", 0.137, 0.1643, 0.2919], ["Sc", 0.5917, 0.4853, 0.6343], ["O", 0.6109, 0.2189, 0.2507], ["O", 0.2531, 0.385, 0.7293], ["Sc", 0.1185, 0.4452, 0.5788], ["O", 0.7685, 0.4799, 0.655], ["O", 0.8474, 0.0417, 0.6822], ["Sc", 0.067, 0.8991, 0.6778], ["O", 0.4051, 0.1696, 0.3499], ["O", 0.6476, 0.1181, 0.3698], ["O", 0.8481, 0.7904, 0.7132], ["O", 0.1243, 0.8347, 0.7599], ["Sc", 0.6915, 0.4197, 0.8379], ["Sc", 0.2798, 0.8486, 0.4348], ["O", 0.5923, 0.0662, 0.7091], ["O", 0.279, 0.3844, 0.3947], ["La", 0.7069, 0.0193, 0.4544], ["O", 0.6969, 0.8618, 0.795], ["Sc", 0.6869, 0.677, 0.7789], ["O", 0.6265, 0.1546, 0.5086], ["O", 0.299, 0.0517, 0.2523], ["La", 0.3248, 0.3225, 0.5152], ["La", 0.8459, 0.9729, 0.2908], ["O", 0.426, 0.4377, 0.2626], ["La", 0.5941, 0.2946, 0.4269], ["O", 0.1, 0.2658, 0.6196], ["Sc", 0.497, 0.2998, 0.283], ["Sc", 0.156, 0.6309, 0.3325], ["O", 0.9907, 0.5145, 0.55], ["La", 0.4684, 0.6304, 0.4101], ["Sc", 0.9491, 0.5746, 0.4596], ["La", 0.424, 0.7577, 0.5536], ["Sc", 0.728, 0.6405, 0.4934], ["O", 0.0553, 0.7178, 0.6494], ["O", 0.9615, 0.7448, 0.5133], ["O", 0.401, 0.1756, 0.4831], ["Sc", 0.9349, 0.9017, 0.4224], ["O", 0.2664, 0.6164, 0.6232], ["Sc", 0.8175, 0.6476, 0.3278], ["O", 0.7548, 0.9657, 0.5687], ["O", 0.4164, 0.9841, 0.7964], ["O", 0.6472, 0.7043, 0.3409], ["Sc", 0.6284, 0.2633, 0.6869], ["O", 0.261, 0.4274, 0.8496], ["Sc", 0.1268, 0.9455, 0.5227], ["O", 0.3901, 0.4252, 0.6157], ["O", 0.349, 0.6191, 0.3129], ["O", 0.9835, 0.9373, 0.836], ["O", 0.6354, 0.2301, 0.8794], ["Sc", 0.2975, 0.2126, 0.6558], ["O", 0.282, 0.8904, 0.5221], ["O", 0.8427, 0.6565, 0.4154], ["La", 0.4974, 0.9978, 0.2937], ["O", 0.7549, 0.466, 0.5115], ["O", 0.6683, 0.4314, 0.331], ["O", 0.5551, 0.7584, 0.6427], ["O", 0.959, 0.1723, 0.7967], ["Sc", 0.2006, 0.0034, 0.3393], ["O", 0.2079, 0.9109, 0.8868], ["O", 0.8687, 0.3764, 0.4243], ["O", 0.8381, 0.6208, 0.817], ["O", 0.44, 0.2542, 0.7286], ["O", 0.9394, 0.248, 0.5246], ["O", 0.4602, 0.8315, 0.4475], ["Sc", 0.0375, 0.2426, 0.7049], ["O", 0.9668, 0.5927, 0.3053], ["Sc", 0.8938, 0.9734, 0.7622], ["O", 0.2356, 0.1157, 0.5775], ["O", 0.7221, 0.6525, 0.5847], ["O", 0.5113, 0.2681, 0.6151], ["Sc", 0.5384, 0.6639, 0.2689], ["O", 0.1482, 0.9371, 0.427], ["Sc", 0.4002, 0.3785, 0.7814], ["O", 0.5655, 0.4975, 0.8323], ["Sc", 0.1873, 0.5042, 0.7832], ["O", 0.5524, 0.5479, 0.7166], ["O", 0.2399, 0.4877, 0.5089], ["O", 0.9731, 0.9152, 0.6025], ["La", 0.1006, 0.1607, 0.8688], ["O", 0.727, 0.3391, 0.7679], ["O", 0.5304, 0.4984, 0.4711], ["La", 0.3491, 0.8512, 0.6962], ["O", 0.8921, 0.0562, 0.3876], ["Sc", 0.6834, 0.0401, 0.6364], ["Sc", 0.2939, 0.0594, 0.7722], ["O", 0.6054, 0.8709, 0.2569], ["Sc", 0.4405, 0.096, 0.5563], ["O", 0.1449, 0.6402, 0.4211], ["O", 0.1108, 0.091, 0.7185], ["O", 0.0747, 0.4108, 0.3293], ["O", 0.4797, 0.9566, 0.604], ["Sc", 0.389, 0.5715, 0.6777], ["La", 0.937, 0.5628, 0.7295], ["O", 0.3428, 0.6628, 0.7471], ["La", 0.0534, 0.3227, 0.4314], ["O", 0.7653, 0.2419, 0.6267], ["Sc", 0.246, 0.39, 0.3104], ["O", 0.757, 0.7065, 0.245], ["La", 0.6496, 0.0693, 0.8037], ["O", 0.2712, 0.856, 0.3419], ["Sc", 0.9088, 0.6275, 0.5886], ["La", 0.8274, 0.3372, 0.3119], ["Sc", 0.9713, 0.094, 0.5684], ["O", 0.8479, 0.1725, 0.2463], ["Sc", 0.7673, 0.8298, 0.6324], ["O", 0.0355, 0.4235, 0.7221], ["H", 0.7652, 0.1472, 0.2227], ["H", 0.1818, 0.1511, 0.2577], ["H", 0.2549, 0.0016, 0.2167], ["H", 0.7946, 0.6884, 0.2101], ["H", 0.2932, 0.9161, 0.8713], ["H", 0.5395, 0.1762, 0.8945], ["H", 0.0426, 0.5406, 0.8661], ["H", 0.3302, 0.4855, 0.8784]]}, "definitions": "The barrier for holes is the channel's valence edge less the insulator's, and that for electrons is the insulator's conduction edge less the channel's. By our own rule, the glass's valence edge passes over one filled level for every 20 anions, which in oxides usually puts it 0.2 to 0.7 eV under the highest, and with nitrogen can put it further. Its conduction edge passes over up to as many empty levels that are spread over fewer than ten atoms.", "run_times": ["r²SCAN and HSE06 on the channel in our DFT code, 2 runs (3 to 12 atoms): 22 to 28 s each on 16 vCPUs (AMD EPYC, Intel Xeon).", "melt, quench and vibrations of the glass with PET-MAD, 6 runs (100 atoms): 1,862 to 2,457 s each on 4 vCPUs (AMD EPYC).", "r²SCAN relaxation of the glass in our DFT code, 6 runs (100 atoms): 125 to 607 s each on 16 vCPUs (AMD EPYC, Intel Xeon).", "levels of the glass in our DFT code, once with HSE06 and twice with dielectric-dependent PBE0, 6 runs (100 atoms): 281 to 528 s each on 16 vCPUs (AMD EPYC).", "melt and quench of the film with PET-MAD, 16 runs (122 atoms): 1,379 to 2,052 s each on 4 vCPUs (AMD EPYC, Intel Xeon).", "relaxation of the sheet on the film with PET-MAD and D3, 16 runs (158 atoms): 393 to 631 s each on 4 vCPUs (AMD EPYC).", "r²SCAN+rVV10 relaxation of the stack in our DFT code, 16 runs (158 atoms): 63 to 123 s each on 16 vCPUs (AMD EPYC, Intel Xeon)."]}